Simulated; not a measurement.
{"molecule": "HfH2Cl2", "what": "The cross section and rate for the ionisation of dichlorodihydridohafnium by electrons, with its polarisability, in the gas", "formula": "H2Cl2Hf", "about": "Each species is calculated as one molecule in vacuum, in its lowest form found. Molecules are chosen to fill series, and some have never been made.", "series": ["The ions of MH2Cl2, in the gas", "The ions of HfCl2X2, in the gas", "The ions of HfH2X2, in the gas", "The ions of HfHₙCl2, in the gas", "The ions of HfH₄₋ₙClₙ, in the gas", "The ions of HfH2Clₙ, in the gas"], "method": {"structure": "The lowest form found of the neutral, a singlet, from starts that the learned potential OrbMol-v2 proposed. It was relaxed in ωB97X-D3(BJ), in PySCF.", "cross_section": "The binary-encounter-Bethe (BEB) model of Kim and Rudd (Phys. Rev. A 50, 3954), a formula with no fitted constant, on the binding and kinetic energies of Hartree–Fock orbitals from PySCF 2.15.1. Those are in def2-TZVP. The level with the largest share (100%) of the orbital that ωB97X-D3(BJ)'s ion lacks is moved to ωB97M-V's vertical ionisation energy, as is any that lies above that, and the others keep Hartree–Fock's energies, which are often too deep. The rates depend strongly on those levels, so they're rougher than the peak. It's the total over all the ions that a collision gives, but leaves out excitation followed by autoionisation. Orbitals of like energies are listed together. Atoms beyond Ne have that basis uncontracted, and SBKJC core potentials, after Huo and Kim (Chem. Phys. Lett. 319, 576). Ionisation from those cores is left out.", "on_G₀W₀'s_levels": "The same sum, on ωB97X-D3(BJ)'s orbitals in that basis, with their binding energies from PySCF's G₀W₀ (density-fitted, by analytic continuation), and with no level moved. Each estimates a band of the photoelectron spectrum, without spin–orbit coupling, though beyond about 20 eV a real band often breaks up into satellites. Levels that DFT puts deeper than 40 eV only keep DFT's energies, and are marked so. A level's make-up is Löwdin's, in the free atoms' orbitals.", "dipole_and_polarisability": "ωB97M-V without its VV10 term, in PySCF, with all electrons in x2c-TZVPPall and diffuse functions. The polarisability is the electronic part alone, from the dipole in small static fields."}, "checks_against_measurements": ["On 1 measured peak cross section of a transition metal's compound, BEB on Hartree–Fock's levels is off by 0.30 Å² (2.0%), but that is too few to judge. BEB on G₀W₀'s levels is off by 9.7%.", "The rates, and the cross sections away from the peak, aren't checked.", "On 23 measured first photoelectron bands of transition metals' compounds (mostly closed shells), G₀W₀ is off by a mean of 0.25 eV (2.6%) and at most 0.7 eV, which passes the limit of 5% that was set beforehand. Their deeper levels aren't checked.", "On 16 measured polarisabilities (of hydrides, halides, three metallocenes and OsO4), ωB97M-V is off by a mean of 0.31 Å³ (3.6%), which passes the limit of 6% that was set beforehand, as do its trends. It had no case like this one, so this counts as unchecked."], "vertical_ionisation_energy_eV": {"ωB97M-V": 11.29, "PBE0-D3(BJ)": 10.96, "r²SCAN-D4": 10.79, "B2GP-PLYP-D3(BJ)": 11.14, "CCSD(T)": 11.26}, "Hartree–Fock_orbitals_[binding_eV,kinetic_eV,electrons]": [[12.2, 19.0, 2, "moved to the ionisation energy"], [12.8, 17.6, 2], [13.1, 23.0, 2], [13.4, 22.3, 4], [13.7, 21.5, 2], [14.3, 26.3, 2], [15.0, 23.1, 2], [29.6, 15.8, 4], [46.7, 43.3, 6], [83.4, 33.2, 2]], "BEB_cross_section_Å²": {"12 eV": 0.0907, "15 eV": 1.24, "20 eV": 4.2, "30 eV": 7.75, "50 eV": 10.3, "70 eV": 10.8, "100 eV": 10.3, "200 eV": 7.99, "500 eV": 4.61, "1000 eV": 2.77}, "its_peak": {"eV": 69, "Å²": 10.8}, "BEB_rate_coefficient_for_Maxwellian_electrons_m³_per_s": {"kT = 2 eV": {"value": 1.6e-16, "with_the_methods'_highest_and_lowest_ionisation_energies": [1.6e-16, 1.9e-16]}, "kT = 3 eV": {"value": 1.8e-15, "with_the_methods'_highest_and_lowest_ionisation_energies": [1.8e-15, 1.9e-15]}, "kT = 5 eV": {"value": 1.4e-14, "with_the_methods'_highest_and_lowest_ionisation_energies": [1.4e-14, 1.4e-14]}, "kT = 10 eV": {"value": 7.6e-14, "with_the_methods'_highest_and_lowest_ionisation_energies": [7.6e-14, 7.8e-14]}}, "on_G₀W₀'s_levels": {"G₀W₀_levels_[binding_eV,kinetic_eV,electrons,make-up]": [[11.3, 19.8, 2, "64% H 1s, 27% Hf 5d"], [12.0, 18.2, 2, "56% H 1s"], [12.4, 23.3, 2, "98% Cl 3p"], [12.7, 22.6, 4, "89% Cl 3p"], [13.0, 21.8, 2, "82% Cl 3p"], [13.5, 26.7, 2, "86% Cl 3p"], [14.1, 23.1, 2, "79% Cl 3p"], [25.0, 15.8, 4, "90% Cl 3s"], [42.5, 43.2, 6, "98% Hf 5p", "DFT's"], [74.8, 33.7, 2, "98% Hf 5s", "DFT's"]], "BEB_cross_section_Å²": {"12 eV": 0.0849, "15 eV": 1.78, "20 eV": 4.97, "30 eV": 8.8, "50 eV": 11.5, "70 eV": 11.9, "100 eV": 11.3, "200 eV": 8.69, "500 eV": 4.98, "1000 eV": 2.99}, "its_peak": {"eV": 67, "Å²": 11.9}, "BEB_rate_coefficient_for_Maxwellian_electrons_m³_per_s": {"kT = 2 eV": 2.2e-16, "kT = 3 eV": 2.2e-15, "kT = 5 eV": 1.6e-14, "kT = 10 eV": 8.7e-14}, "agreement": "Its first level, at 11.35 eV, is 1% above ωB97M-V's vertical ionisation energy. Its peak is 10% above that on Hartree–Fock's levels, and its rate at kT = 3 eV is 27% above theirs."}, "in_ωB97M-V": {"dipole_moment_D": 0.13, "mean_polarisability_Å³": 10.5}, "atoms_in_ωB97X-D3(BJ)_Å": "Hf 0.000 0.000 0.000; H -0.150 1.375 -1.208; H -1.030 0.425 1.459; Cl 2.213 -0.134 0.682; Cl -0.864 -1.922 -0.968", "run_times": ["ωB97X-D3(BJ) relaxations of a neutral species, with its vibrations, and its single points in four functionals and with spin–orbit coupling, and its ions at that structure, its Hartree–Fock orbitals and its dipole in small fields, in PySCF (5 atoms): 391 s on 4 vCPUs (AMD EPYC).", "ωB97X-D3(BJ) single points of a neutral and its cation, with the neutral's Hartree–Fock orbitals and G0W0 levels, in PySCF (5 atoms): 36 s on 4 vCPUs (AMD EPYC)."]}